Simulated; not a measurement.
{"formula": "SrCaSn", "space_group": "Pnma", "property": "elastic stiffness", "method": {"name": "r²SCAN, from the stresses under strains of about 1% with the atoms relaxed, at 0 K", "program": "dft", "known_error": "In our tests of r²SCAN on semiconductors and insulators without moments, the bulk modulus was typically 6% from the measured one (167 crystals), and the shear modulus 4%, mostly too high (57)."}, "notes": ["The constants are the independent ones, in Voigt's notation, with x along a and y in the plane of a and b.", "The first three moduli are a polycrystal's, as Hill's means of Reuss's and Voigt's bounds, and they give the sound speeds and the Debye temperature. The hydrostatic bulk modulus is a single crystal's, in the limit of zero pressure. The minimum conductivity is Cahill's estimate of what vibrations alone would carry in the same solid fully disordered, at high temperature, and isn't the crystal's.", "An elastically stable crystal can still have unstable vibrations.", "The values leave out spin–orbit coupling."], "structure": {"cell": {"a": 8.455, "b": 5.17, "c": 9.609}, "sites": [["Sr", "4c", 0.0211, 0.25, 0.1821], ["Ca", "4c", 0.1488, 0.25, 0.5714], ["Sn", "4c", 0.2652, 0.25, 0.8916]], "relaxed_in": "r²SCAN", "starting_structure": "a measured one from the Crystallography Open Database"}, "values": {"bulk_modulus_GPa": 32.2, "shear_modulus_GPa": 21.7, "young_modulus_GPa": 53.1, "poisson_ratio": 0.23, "elastically_stable": true, "elastic_constants_GPa": {"C11": 53.1, "C12": 18.4, "C13": 15.2, "C22": 62.8, "C23": 26.9, "C33": 55.9, "C44": 25.7, "C55": 20.2, "C66": 27.5}, "density_g_per_cm3": 3.9, "hydrostatic_bulk_modulus_GPa": 31.9, "bulk_modulus_bounds_GPa": [31.9, 32.5], "shear_modulus_bounds_GPa": [21.2, 22.1], "universal_anisotropy_index": 0.22, "bulk_over_shear_modulus": 1.49, "young_moduli_along_x_y_z_GPa": [46.5, 47.3, 43.3], "linear_compressibilities_along_x_y_z_per_TPa": [13.2, 7.48, 10.7], "longitudinal_sound_speed_km_per_s": 3.96, "transverse_sound_speed_km_per_s": 2.36, "mean_sound_speed_km_per_s": 2.61, "debye_temperature_K": 238, "minimum_lattice_thermal_conductivity_W_per_m_K": 0.45}, "ground_state": {"method": "r²SCAN", "program": "dft", "energy_above_hull_meV_per_atom": 0, "magnetic_order": "none"}, "notes_on_the_results": {"notes": ["The remaining notes are on the crystal's structure and ground state.", "At its size, the gap in r²SCAN is typically 20 to 40% too narrow, by our tests, and can be under half the real one."]}, "run_times": {"this_property": ["r²SCAN relaxation in a fixed cell for the elastic constants, 3 runs (12 atoms, 144 k-points, 3 steps): 22 to 34 s each on 16 vCPUs, summing to 79 s.", "r²SCAN relaxation in a fixed cell for the elastic constants, 4 runs (12 atoms, 144 k-points): from 23 s (2 steps) to 2.1 min (3 steps) on 4 vCPUs, summing to 4.8 min.", "Together these used 40 vCPU-minutes."]}}